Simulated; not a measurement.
{"formula": "Ag2ZnP2O7", "space_group": "P4_2/mnm", "property": "relaxed structure and formation energy", "method": {"name": "r²SCAN", "program": "dft", "known_error": "On oxides and halides in our tests, it missed measured formation enthalpies by 0.07 eV per atom and volumes by 1% on average. Its competing phases and elements may have used any of our builds. Put on one zero, their energies agreed within 0.13 meV per atom in nine of ten, but about one magnetic run in fifty ended in another state."}, "notes": ["A learned potential took the relaxation's first steps, and DFT finished it. No distortion of lower symmetry was looked for, except any that an order of spins or orbitals brings, so the crystal may be unstable against one.", "The hull is built from a list of measured and predicted phases of these elements, in the same method. Most of those were relaxed by a learned potential and then loosely by DFT, which in a few left the potential's cell as it was.", "In our tests the cohesive energies of 22 transition metals missed by 0.4 eV per atom on average, and a compound carries its elements' errors in proportion.", "A label such as Ag1 counts that element's sites, in the structure's order.", "The formation energy is relative to fcc Ag, hcp Zn, black P (measured enthalpies usually start from red P or else from white P, which lies higher) and O₂ molecules.", "Our list of phases has no other structure of this formula, so none was compared.", "r²SCAN puts Cu's and Ag's filled d levels too high, so such a compound's gap is typically 0.8 to 1.5 eV too narrow, and can close."], "structure": {"cell": {"a": 7.774, "c": 10.394}, "sites": [["Ag", "4f", 0.1375, 0.1375, 0], ["Ag", "4g", 0.3, 0.7, 0], ["Zn", "4d", 0, 0.5, 0.25], ["P", "8j", 0.362, 0.362, 0.2087], ["O", "4e", 0, 0, 0.3464], ["O", "8j", 0.3653, 0.3653, 0.3537], ["O", "16k", 0.0803, 0.6927, 0.3524]], "relaxed_in": "r²SCAN", "before_relaxation": {"source": "a measured one from the Crystallography Open Database", "space_group": "P4_2/mnm", "cell": {"a": 7.743, "c": 10.5}, "sites": [["Ag", "4f", 0.141, 0.141, 0], ["Ag", "4g", 0.303, 0.697, 0], ["Zn", "4d", 0, 0.5, 0.25], ["P", "8j", 0.365, 0.365, 0.211], ["O", "4e", 0, 0, 0.343], ["O", "8j", 0.374, 0.374, 0.356], ["O", "16k", 0.086, 0.694, 0.346]]}}, "values": {"formation_energy_eV_per_atom": -1.753, "energy_above_hull_meV_per_atom": 19, "cohesive_energy_eV_per_atom": 4.58, "band_gap_eV": 2.62, "gap_is_direct": true, "least_direct_gap_eV": 2.62, "density_g_per_cm3": 4.81, "volume_Å3_per_atom": 13.09, "magnetic_order": "none", "dimensions_of_bonding": 3, "is_polar": false, "nearest_neighbours_Å": {"P–O": 1.51, "Zn–O": 1.94, "Ag–O": 2.37}, "neighbours": {"Ag1": "8 O (4 at 2.61 and 4 at 2.71 Å) and 1 Ag at 3.02 Å [AgO₈ cube]", "Ag2": "8 O (2 at 2.37, 2 at 2.72 and 4 at 2.79 Å, the nearest two 80° apart) [distorted AgO₈ cube]", "Zn": "4 O at 1.94 Å [ZnO₄ tetrahedron]", "P": "4 O (1 at 1.51, 2 at 1.53 and 1 at 1.62 Å)", "O1": "2 P at 1.62 Å (139° apart) and 2 Ag at 2.72 Å", "O2": "1 P at 1.51 Å and 3 Ag (1 at 2.37 and 2 at 2.61 Å)", "O3": "1 P at 1.53 Å, 1 Zn at 1.94 Å (P–O–Zn 122°) and 2 Ag at 2.71 and 2.79 Å"}, "shortest_distances_of_other_pairs_Å": {"Ag–Zn": 3.82}, "lowest_mixture_of_other_formulas": [{"formula": "Ag3PO4", "space_group": "C2/c", "share_of_atoms": 0.444, "formation_energy_eV_per_atom": -1.234, "structure_is_by_analogy": true}, {"formula": "Zn2P2O7", "space_group": "Pbcm", "share_of_atoms": 0.306, "formation_energy_eV_per_atom": -2.188, "structure_is_from": "the Materials Project"}, {"formula": "ZnP2O6", "space_group": "C2/c", "share_of_atoms": 0.25, "formation_energy_eV_per_atom": -2.219, "structure_is_from": "the Materials Project"}], "energy_above_that_mixture_meV_per_atom": 19}, "measured": ["Measured at an unlisted temperature: a = 7.743 Å and c = 10.500 Å (Belharouak et al., Journal of Solid State Chemistry, 2000; COD 1509703). The relaxed volume is 0.2% smaller. In the measured cell, the relaxed fractional coordinates put every atom within 0.10 Å of its measured place.", "Measured: volume 13.11 Å³/atom (diffraction)."], "notes_on_the_results": {"notes": ["Through its 8 O, Ag1 shares a face with 1 Ag, edges with 4 Ag and 2 P, and corners with 4 Zn and 4 P. Through its 8 O, Ag2 shares edges with 5 Ag and 4 P, and corners with 4 Zn and 2 P. Through its 4 O, Zn shares corners with 8 Ag and 4 P. Through its 4 O, P shares edges with 3 Ag, and corners with 3 Ag, 2 Zn and 1 P (P–O–P 139°).", "The Ag₃PO₄ in the mixture lies 12 meV per atom below a measured form, which is in space group P-43n (COD 1007043).", "The Zn₂P₂O₇ in the mixture lies 3 meV per atom below a measured form, which is in space group C2/c (COD 2310787).", "The relaxed crystal is itself among the listed phases, one from the Materials Project, and the Materials Project or the COD lists a sample in its space group.", "No moments survive from a start with parallel spins.", "The band gap is direct, at Γ. The valence bands are as high at R, to within 0.01 eV."]}, "run_times": {"relaxation_and_ground_state": ["The learned potential PET-MAD, first guess at the structure, which DFT may not use (48 atoms): 19 s on 4 vCPUs (AMD EPYC).", "r²SCAN single point (48 atoms, 3×3×3 k-mesh, spin-polarised): 13 s on 16 vCPUs (AMD EPYC).", "r²SCAN relaxation, 2 runs (48 atoms): 22 s (3×3×3 k-mesh, 7 steps) and 25 s (64 k-points, 2 steps) on 16 vCPUs.", "r²SCAN single point with band energies, 2 runs (48 atoms, 3×3×3 k-mesh): 18 s (bands at 17 k-points) and 24 s (bands at 29 k-points) on 16 vCPUs.", "Together these used 28 vCPU-minutes."]}}